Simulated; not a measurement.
{"formula": "BaCu2O3", "space_group": "Cmmm", "property": "thermal expansion", "method": {"name": "the quasi-harmonic approximation to first order (Grüneisen's relation), by finite displacements in r²SCAN", "program": "The DFT code for the forces and stresses, with our own scripts for the phonons and their sums", "known_error": "In our test of r²SCAN on 31 insulators without moments, mostly simple and all bonded in three dimensions, the mean coefficient near 300 K was typically 9% from the measured one, and nine in ten were within 20%, while the seven whose axes were compared, all uniaxial, were typically 1 × 10⁻⁶/K off along an axis and 4 at worst, which a crystal that expands more may exceed."}, "notes": ["The phonons are frozen waves at 4 special wavevectors, in supercells of up to 48 atoms, with the crystal pulled and pushed by up to 0.8%.", "The modes and the stiffness are kept as at 0 K, so above 300 K a real crystal's coefficient usually rises further than these do.", "The full quasi-harmonic approximation, which lets the crystal soften as it swells, tends to overshoot in insulators. Here the full approximation takes each frequency as a straight line in the strain. In our test on seven cubic crystals, a fifth to a third of its rise over the first-order value came from that simplification.", "The listed modes are at the volume of 0 K, and their Grüneisen parameters are for pressure from all sides. A single mode's is less sure than a group's, above all at a low frequency.", "Left out are defects, melting and other changes of phase, and any anharmonicity beyond the modes' shift with strain.", "The spins are held in their order of 0 K at every temperature, so the change of volume as that order is lost, as in Invar, is left out too, as is their heat capacity.", "Heat's excitation of an ion's low-lying d or f levels isn't calculated, so where such levels are unequally filled the axes can be far off.", "A mean coefficient is over the directions, and at one temperature unless a range is named. The bulk moduli are Reuss's bound. Those at 0 and 300 K are the static lattice's at those temperatures' volumes, so they have only the softening that comes from swelling. The modes are grouped by frequency, and their Grüneisen parameters are weighted by heat capacity. Those, the thermal pressures and any compliances are at the volume of 0 K with zero-point motion, and the mean coefficient is the thermal pressure over three times the modulus there.", "Wavevectors q are in the reciprocal axes of the conventional cell.", "The remaining notes are on the crystal's structure and ground state.", "r²SCAN can choose the wrong magnetic order, or give one to a crystal that really has none."], "caution": "Some of these results are doubtful; see the notes after them.", "values": {"mean_linear_expansion_at_300_K_1e-6_per_K": 11.5, "expansion_by_axis_at_300_K_1e-6_per_K": {"a": 12.2, "b": -0.7, "c": 23}, "thermal_pressure_by_axis_at_300_K_MPa_per_K": {"a": 3.5, "b": 2.3, "c": 2.8}, "compliances_at_0_K_per_TPa": {"S11": 6.0, "S22": 5.24, "S33": 11.0, "S12": -2.45, "S13": -1.16, "S23": -1.45}, "mean_linear_expansion_by_temperature_1e-6_per_K": {"100 K": 6.5, "200 K": 10.1, "300 K": 11.5, "400 K": 12.2, "500 K": 12.5, "700 K": 12.9, "1000 K": null, "1300 K": null}, "mean_linear_expansion_from_300_to_1000_K_1e-6_per_K": null, "fully_quasi_harmonic_expansion_at_300_K_1e-6_per_K": 12.3, "mean_gruneisen_parameter_at_300_K": 1.23, "mean_frequency_by_third_of_the_modes_cm-1": {"lowest": 110, "middle": 226, "highest": 472}, "gruneisen_parameter_by_third_of_the_modes": {"lowest": 1.4, "middle": 1.2, "highest": 1.0}, "part_of_mean_expansion_by_third_of_the_modes_1e-6_per_K": {"lowest": 4.9, "middle": 4.1, "highest": 2.5}, "thermal_pressure_at_300_K_MPa_per_K": 2.9, "zero_point_swelling_percent_of_volume": 0.69, "volume_at_300_K_Å3_per_atom": 15.13, "density_at_300_K_g_per_cm3": 5.72, "static_bulk_modulus_GPa": 85, "bulk_modulus_at_0_K_GPa": 83, "bulk_modulus_at_300_K_GPa": 81, "heat_capacity_at_constant_pressure_at_300_K_J_per_K_mol_atoms": 21.4, "specific_heat_at_300_K_J_per_g_K": 0.411, "calculated_wavevectors": [{"at": "q = (1/4, 1/4, 0)", "percent_of_zone": 25.0, "modes_as_cm-1_and_gruneisen_parameter": [[49, 1.6], [68, 1.4], [108, 1.6], [112, 2.8], [139, 1.6], [148, 1.0], [166, 1.3], [180, 2.41], [187, 1.01], [243, 0.9], [259, 0.53], [267, 0.98], [313, 1.43], [419, 1.37], [433, 1.21], [540, 0.79], [558, 0.78], [596, 0.63]]}, {"at": "q = (1/4, 3/4, 0)", "percent_of_zone": 25.0, "modes_as_cm-1_and_gruneisen_parameter": [[63, 1.6], [82, 2.0], [102, 1.5], [105, 1.9], [133, 1.9], [161, 1.4], [178, 0.97], [188, 1.17], [206, 2.43], [229, 0.73], [256, 0.22], [259, 0.81], [296, 1.79], [386, 1.49], [455, 1.16], [530, 0.8], [574, 0.75], [608, 0.61]]}, {"at": "q = (1/4, 1/4, 1/2)", "percent_of_zone": 25.0, "modes_as_cm-1_and_gruneisen_parameter": [[75, 0.4], [88, 0.7], [119, 2.1], [122, 1.4], [127, 1.6], [150, 0.1], [175, 1.67], [204, 1.05], [210, 2.58], [239, 0.86], [269, 1.07], [283, 1.19], [310, 0.8], [404, 1.36], [432, 1.23], [536, 0.76], [546, 0.78], [591, 0.62]]}, {"at": "q = (1/4, 3/4, 1/2)", "percent_of_zone": 25.0, "modes_as_cm-1_and_gruneisen_parameter": [[62, -1.6], [90, 0.1], [119, 2.4], [127, 2.5], [139, 1.1], [145, 1.5], [183, 1.15], [220, 1.56], [227, 0.76], [245, 1.24], [260, 0.83], [281, 1.67], [286, 0.83], [383, 1.5], [449, 1.12], [527, 0.79], [551, 0.73], [603, 0.61]]}]}, "structure": {"cell": {"a": 3.969, "b": 11.59, "c": 3.893}, "sites": [["Ba", "2a", 0, 0, 0], ["Cu", "4j", 0, 0.3357, 0.5], ["O", "2c", 0.5, 0, 0.5], ["O", "4j", 0, 0.1737, 0.5]], "relaxed_in": "r²SCAN", "starting_structure": "a calculated one, made by putting other elements into a structure from the Materials Project or the Crystallography Open Database and relaxing it with the learned potential PET-OMat"}, "ground_state": {"method": "r²SCAN", "program": "dft", "energy_above_hull_meV_per_atom": 11, "magnetic_order": "antiferromagnetic"}, "notes_on_the_results": {"notes": ["The wavevectors were chosen by the learned potential PET-OMat, which gives 14.6 × 10⁻⁶/K for the mean coefficient at 300 K, on a structure that the potential relaxed and DFT didn't. DFT's coefficient is far from that, so how much is missed by sampling so few wavevectors isn't known.", "By 1000 K its length along an axis has changed by over 1.7%, beyond which this first-order theory isn't trusted. At face value, and if the crystal stays solid, its mean coefficients in 10⁻⁶/K are 13.0 at 1000 K, 13.1 at 1300 K and an average of 12.7 from 300 to 1000 K, none of which is counted as a result.", "The Grüneisen parameter of each group of modes may be off by 0.4 or more.", "Modes with a negative Grüneisen parameter cancel 2% of what the rest adds to the mean coefficient.", "In DFT the crystal has no imaginary mode at the wavevectors that were calculated for these numbers, near the volume that zero-point motion gives it. It is stable throughout the zone in the learned potential PET-OMat, on a structure that the potential relaxed and DFT didn't.", "A separate calculation of its harmonic spectrum, by frozen waves, found no imaginary mode at its own wavevectors.", "The remaining notes are on the crystal's structure and ground state.", "Without a U, the gap in r²SCAN of a compound with moments on an open d shell can be several times too narrow."]}, "run_times": {"this_property": ["The learned potential PET-OMat, relaxation, and quasi-harmonic phonons in supercells (6-atom unit cell): 83 s on 4 vCPUs (AMD EPYC).", "r²SCAN single point (12 atoms, 288 k-points, spin-polarised): 24 s on 16 vCPUs (AMD EPYC).", "r²SCAN single point, 175 runs (spin-polarised): from 9 s (12 atoms, 288 k-points) to 2.8 min (48 atoms, 80 k-points) on 16 vCPUs, summing to 4.4 h.", "Together these used 70 vCPU-hours."]}}